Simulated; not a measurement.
{"material": "amorphous Fe₇₉P₁₆Si₅", "nominal_atomic_percent": {"Fe": 79.0, "P": 16.0, "Si": 5.0}, "how_its_cells_were_made": "The learned potential PET-OMat-S 1.0 cooled 4 melts of about 100 atoms (starting temperature 1400 to 1700 K) at 15 to 19 K/ps, with its pressure corrected to DFT's, to 45% of their starting temperature, and then to 300 K in a few ps. VASP, in r²SCAN at one k-point, with collinear spin from a ferromagnetic start, then relaxed each glass's atoms and volume at 0 K. So fast a quench leaves more disorder than a real glass has, and the composition may really crystallise or unmix.", "cell": "Number 2 of 4. One cell's values scatter about the glass's.", "atoms_in_the_cell": {"Fe": 79, "P": 16, "Si": 5}, "structure": {"method": "A learned potential's quench, relaxed in r²SCAN by VASP.", "cubic_cell_side_angstrom": 10.604, "positions_angstrom": {"Fe": [[8.77, 5.17, 2.01], [9.56, 7.15, 6.59], [2.33, 7.62, 2.97], [3.77, 8.35, 7.01], [9.13, 1.25, 7.84], [7.0, 8.24, 7.26], [5.02, 10.26, 7.95], [6.68, 1.83, 8.28], [0.25, 6.51, 2.52], [4.65, 3.58, 1.97], [5.62, 1.76, 0.03], [3.93, 8.59, 9.53], [0.37, 4.73, 0.7], [3.53, 10.12, 2.91], [0.46, 2.14, 6.41], [3.64, 3.2, 10.45], [9.62, 6.85, 0.44], [3.41, 4.59, 5.97], [3.1, 5.06, 3.56], [1.5, 3.57, 4.7], [1.4, 7.24, 6.77], [7.09, 4.42, 8.44], [0.91, 5.92, 4.88], [6.39, 8.64, 9.86], [6.01, 10.14, 3.76], [5.96, 4.4, 10.57], [6.25, 8.4, 2.02], [8.12, 0.66, 10.16], [4.53, 8.19, 3.97], [1.94, 1.17, 4.1], [7.0, 0.06, 1.63], [6.81, 0.47, 6.12], [0.08, 0.13, 5.11], [1.09, 4.76, 7.2], [4.17, 0.25, 5.38], [8.81, 4.79, 10.13], [10.33, 8.29, 4.39], [2.45, 2.73, 8.08], [8.05, 3.91, 4.02], [6.79, 6.4, 3.62], [5.56, 4.32, 4.39], [7.3, 3.14, 6.27], [10.52, 8.89, 1.85], [1.89, 7.06, 0.33], [2.25, 9.11, 5.21], [5.01, 2.44, 6.44], [5.39, 6.7, 5.66], [4.25, 4.37, 8.49], [9.72, 2.62, 0.78], [1.99, 4.74, 9.59], [7.07, 6.56, 0.68], [9.83, 2.16, 3.29], [2.28, 0.22, 6.98], [10.43, 3.4, 8.87], [0.24, 6.46, 8.95], [9.74, 4.09, 5.78], [1.34, 2.35, 10.48], [5.47, 6.56, 8.31], [8.83, 9.76, 6.33], [8.55, 10.35, 3.78], [7.59, 8.27, 4.81], [3.89, 2.56, 3.95], [6.67, 1.88, 4.11], [9.3, 8.91, 8.69], [7.35, 2.53, 1.69], [4.79, 6.16, 2.17], [10.56, 0.15, 10.31], [3.13, 1.41, 1.41], [2.14, 9.6, 0.78], [4.23, 6.08, 10.43], [1.73, 8.99, 8.56], [2.94, 0.48, 9.62], [8.45, 8.96, 0.47], [0.82, 0.81, 1.94], [4.83, 10.16, 0.66], [8.01, 6.83, 8.91], [1.63, 3.17, 2.27], [7.57, 5.75, 6.21], [9.11, 6.16, 4.34]], "P": [[7.75, 2.84, 9.99], [0.83, 1.19, 8.53], [10.42, 4.39, 3.4], [9.2, 0.5, 1.63], [1.32, 9.7, 3.29], [7.42, 10.25, 8.27], [5.57, 9.08, 5.78], [0.27, 8.52, 10.26], [2.74, 4.97, 1.25], [0.34, 9.16, 6.73], [3.96, 8.13, 1.31], [5.61, 4.71, 6.7], [2.82, 2.2, 5.94], [4.46, 1.85, 8.67], [9.26, 5.15, 7.8], [6.59, 4.66, 2.25]], "Si": [[5.22, 1.3, 2.36], [2.85, 6.63, 8.51], [3.06, 6.82, 5.19], [8.57, 7.71, 2.57], [8.85, 1.61, 5.41]]}}, "density": {"method": "The volume that VASP's r²SCAN gave after the learned potential's quench.", "known_error": "Against 31 measured amorphous metals it was 3% high on average, and its root-mean-square error in a change was 9%.", "g_per_cm3": 7.03}}